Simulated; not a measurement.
{"formula": "Ag2MgSiTe4", "space_group": "I-42m", "property": "point defect", "of": {"defect": "Si on Mg's site"}, "method": {"name": "r²SCAN+rVV10 supercell at one k-point, searched from several starting structures in PBEsol, corrected for its size, and set against HSE06's band edges", "program": "VASP 6.6.1, with our DFT code for the band edges and the permittivity, and pydefect 0.10.1 for the correction"}, "notes": ["Charges from +2 to −2 were calculated, in a supercell of 48 atoms whose images lie 11.7 Å apart. There, at one mean-value k-point, away from Γ, VASP relaxed 19 defect structures with PBEsol, and then, with r²SCAN+rVV10, the best at each charge that the defect held. A relaxation stops, often at its first step in the second functional, once it is predicted to gain under 4 meV more in the first or 8 meV in the second, and that gain is counted. One that runs out of steps may have up to 50 meV left. The size correction (after Kumagai and Oba) uses a static permittivity of 9.8 to 9.9 by axis.", "The remaining notes are on the crystal's structure and ground state.", "r²SCAN+rVV10 puts Cu's and Ag's filled d levels too high, so such a compound's gap is typically 0.6 to 1.1 eV too narrow, and can close.", "With spin–orbit coupling a gap in r²SCAN+rVV10 is usually too narrow, so it needn't be nearer the real one than the gap without."], "caution": "Some of these results are doubtful; see the notes after them.", "structure": {"cell": {"a": 6.27, "c": 12.535}, "sites": [["Ag", "4d", 0, 0.5, 0.25], ["Mg", "2a", 0, 0, 0], ["Si", "2b", 0, 0, 0.5], ["Te", "8i", 0.2297, 0.2297, 0.3799]], "relaxed_in": "r²SCAN+rVV10", "starting_structure": "a calculated one, made by putting other elements into a structure from the Materials Project or the Crystallography Open Database and relaxing it with the learned potential PET-OMat"}, "values": {"host_band_gap_eV": 1.42, "stable_charges": [1, 0, -2], "further_charges_may_be_stable": true, "transition_levels": [{"charges": "+1/0", "above_valence_band_eV": 0.41, "below_conduction_band_eV": 1.01}, {"charges": "0/-2", "above_valence_band_eV": 1.35, "below_conduction_band_eV": 0.07}], "formation_energy_with_fermi_level_at_valence_band_top_eV": {"+1": 0.9, "0": 1.31, "-1": 2.71, "-2": 4.01}, "formation_energy_with_fermi_level_in_mid_gap_eV": 1.31, "growth_for_these_energies": {"favours_the_defect": "most", "chemical_potentials_from_elements_at_0_K_eV": {"Si": -0.11, "Mg": -1.97}, "in_equilibrium_with": ["the phases into which the crystal would decompose, in its place", "solid MgTe from the Materials Project", "solid MgTe₂ from the Materials Project", "solid Si₂Te₃ from our own calculations"]}, "unpaired_electrons": {"+1": 1, "0": 0, "-2": 0}, "capture_of_a_carrier": {"charge_before": 1, "captures": "electron", "zero_phonon_line_eV": 1.01, "relaxation_energy_eV": 0.38, "mean_phonon_energy_meV": 20, "huang_rhys_factor": 19.3, "classical_barrier_to_nonradiative_capture_eV": 0.27, "emission_peak_if_radiative_eV": 0.63, "emission_width_at_300_K_eV": 0.34}}, "ground_state": {"method": "r²SCAN+rVV10", "program": "our DFT code", "energy_above_hull_meV_per_atom": 30, "magnetic_order": "none"}, "notes_on_the_results": {"notes": ["Aligned by the mean electrostatic potential, HSE06's valence-band top lies 0.31 eV below r²SCAN+rVV10's, and its conduction-band bottom 0.14 eV above r²SCAN+rVV10's, whose gap is 0.97 eV with the supercell's settings. These values leave out spin–orbit coupling, which narrows the ground state's gap by 0.18 eV. Unless it is said below, a deep level stays put while those edges move, so its depth changes by that edge's shift.", "The level (0/−2) takes more than one electron at once, but there the charge −1 lies 0.04 eV higher, so near that a negative U isn't shown. It isn't clear whether one of its orbitals shifts with a band edge from r²SCAN to HSE06, which leaves its level (+2/+1) unsettled.", "At a charge of +2, it has 4 Te at 2.62 Å, where Mg had 4 Te at 2.83 Å. At a charge of +1, with one unpaired electron and 56% of the atoms' spin on one Si and two Te, it has 4 Te at 2.68 Å, where Mg had 4 Te at 2.83 Å. At a charge of 0, it has 4 Te at 2.72 to 2.79 Å, where Mg had 4 Te at 2.83 Å, and lies 0.5 Å off the site. At a charge of −2, it has 4 Te at 2.61 to 2.70 Å, where Mg had 4 Te at 2.83 Å, and lies 0.3 Å off the site.", "These energies put the crystal 30 meV per atom above its competing phases of other formulas, which is within the functional's error, so it is taken as level with them, which narrows the chemical potentials' range or fixes them.", "At a charge of +1 the defect can capture an electron from the conduction-band bottom, which frees 1.01 eV. The atoms then move, by 6.6 amu^½ Å in mass-weighted distance, and give 0.38 eV to phonons, so the emission peaks at 0.63 eV. Of that relaxation, 0.03 eV is the correction for the cell's size, mostly for the ions' polarisation beyond it. The motion and its forces are only those within the cell. By the forces that set off that motion, the phonons' mean energy is 20 meV, and so the Huang–Rhys factor is 19. That makes the band 0.20 eV wide at half its height in the cold, and 0.34 eV at 300 K. The two states' parabolas cross 0.27 eV up, which is the classical barrier to capture without light. Any error in HSE06's gap passes into these energies. Stiff modes rule the phonons' mean energy, so the Huang–Rhys factor is a lower bound. In our tests in GaN, this method's emission peaks were 0.15 to 0.9 eV too low.", "That near the conduction-band bottom, and at so high a charge, (0/−2) may not lie in the gap at all, given the error of the correction for the cell's size.", "The energy at a charge of +2 turns on whether one of its orbitals shifts with a band edge from r²SCAN to HSE06, so neither that nor its levels are settled. Whether a charge more positive than +1 is stable isn't known, since that turns on an energy that this method can't give.", "These numbers aren't settled, and are only for information. With the Fermi level at the valence-band top, the formation energy came out at 0.65 eV at a charge of +2. Counted from the valence-band top, the runs put the level (+2/+1) at 0.24 eV.", "The level (0/−2) lies inside r²SCAN's own conduction band, and would leave the gap if it moved with that edge to HSE06's. Only the nearest neighbours are listed, so longer bonds may be left out."], "on_the_method": {"known_error": "This sort of defect wasn't checked systematically, but donors' levels deeper than 0.1 eV were 0.4 eV from measured ones on average, and anion vacancies' 0.6 eV; formation energies were 0.5 eV off for Schottky and Frenkel pairs, nearly all in halides, and a like calculation of neutral oxygen vacancies was 0.8 eV off."}}, "run_times": {"this_property": ["Our DFT code, r²SCAN single point, 2 runs (8 atoms): 10 s (36 k-points) and 12 s (147 k-points) on 4 vCPUs (AMD EPYC).", "Our DFT code, r²SCAN single point with band energies, 2 runs (8 atoms, 36 k-points): 12 s (bands at 17 k-points) and 16 s (bands at 39 k-points) on 4 vCPUs (AMD EPYC).", "Our DFT code, HSE06 single point with band energies (8 atoms, 75 k-points, bands at 3 k-points): 78 s on 16 vCPUs (AMD EPYC).", "Our DFT code, r²SCAN single point with band energies (8 atoms, 75 k-points, bands at 4 k-points): 12 s on 4 vCPUs (Intel Xeon Platinum 8488C).", "Our DFT code, r²SCAN DFPT Γ-point phonons, permittivity and Born charges with their ground state (8 atoms, 5×5×5 k-mesh, 7×7×7 k-mesh for the density and further k-points of its own for the field's response): 4.6 min on 4 vCPUs (Intel Xeon 6975P-C).", "pydefect, finite-size charge corrections, 19 runs: 2 to 3 s each on 4 vCPUs, summing to 51 s.", "Its runs, timed or not, include those on the perfect crystal, and any on an element, but not those behind its hull of competing phases."]}}